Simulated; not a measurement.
{"formula": "LaPd4Ga2Al", "space_group": "R-3m", "property": "optical response and colour of a metal", "method": {"name": "r²SCAN", "program": "dft", "known_error": "In our tests on 21 metals, its reflectance near 633 nm missed the measured one by 4 percentage points in the median, but by 19 to 28 in copper, TiN and AuAl₂, and in an earlier test by 38 in VN."}, "notes": ["The spectrum is that of independent particles, without local fields or spin–orbit coupling. The free electrons' damping isn't calculated, but taken as 0.1 eV. The transitions between bands are smeared by 0.1 eV, and their lifetimes, which would smooth peaks and dips, are left out.", "A reflectance is a flat surface's at normal incidence, and the colour is that of its mirror reflection in daylight. They and ε are means over polarisations. The film is free-standing and has that mean ε, and the sunlight is AM1.5G. The sphere is far smaller than the wavelength, and a value for a range is a mean over photon energy.", "r²SCAN misplaces the f levels of La, so the transitions from or to them are unreliable.", "The lowest plasmon is taken as the first energy at which ε₁ rises through zero with an ε₂ under 2, or under 5 if that zero is sharp. The strongest peak of energy loss can lie far higher. Over 8 eV ε₁ often grazes zero, so the plasmon can be many eV wide, and another zero could have counted. Its energy hasn't been tested against measurement."], "values": {"unscreened_plasma_energy_of_free_electrons_eV": 5.33, "least_unscreened_plasma_energy_over_polarisations_eV": 3.77, "polarisation_of_plasmon_and_onset": "across c", "lowest_plasmon_eV": 12.25, "interband_onset_eV": null, "reflectance_percent": {"450 nm": 42, "550 nm": 57, "633 nm": 69, "650 nm": 71}, "permittivity_at_633_nm": {"ε1": -9.9, "ε2": 8.9}, "interband_ε2": {"0.5 eV": 90, "0.75 eV": 42, "1 eV": 30, "1.25 eV": 25, "1.5 eV": 17, "2 eV": 8.1, "3 eV": 6.7, "5 eV": 6.1}, "plasmonic_quality_−ε1/ε2_at_633_nm": 1.1, "colour_CIELAB": {"L*": 80, "a*": 5, "b*": 16, "C*": 17}, "sunlight_absorbed_by_an_opaque_piece_percent": 32, "daylight_through_a_10_nm_film_percent": 45, "width_of_hyperbolic_range_eV": 0.0, "absorption_of_a_small_sphere_in_water_um2_per_um3": {"400 to 700 nm": 31, "700 to 1350 nm": 3.6}, "mean_interband_ε2_from_800_to_2500_nm": 35}, "structure": {"cell": {"a": 4.302, "c": 26.456}, "sites": [["La", "3a", 0, 0, 0], ["Pd", "6c", 0, 0, 0.1367], ["Pd", "6c", 0, 0, 0.4061], ["Ga", "6c", 0, 0, 0.2397], ["Al", "3b", 0, 0, 0.5]], "relaxed_in": "r²SCAN", "starting_structure": "a calculated one from the Alexandria database"}, "ground_state": {"method": "r²SCAN", "program": "dft", "energy_above_hull_meV_per_atom": 61, "magnetic_order": "none"}, "notes_on_the_results": {"notes": ["The free electrons' plasma energy is 5.33 eV (6.0 across c and 3.8 along c). The plasmon is given for light polarised across c, where the crystal conducts best. That polarisation's ε₁ first rises through zero at 2.97 eV, but with an ε₂ of 6.3 that is too damped to count as a plasmon. The lowest zero that is sharp, or has little loss, is the plasmon at 12.25 eV.", "For light polarised across c, the ε₂ of the transitions between bands is already over 1 at 0.3 eV, the lowest energy that is looked at, so no onset is given. A clear window, in which it stays under 1 just above the plasmon, is looked for only where the plasmon lies under 5 eV.", "The absorption of a small sphere of it in water has no strong, clear peak between 0.5 and 5 eV, but rises to 67 μm² per μm³ by 5 eV. The sphere's plasmon needs ε₁ near −3.5 and a small ε₂.", "From 4.00 eV to 6.28 eV, ε₁ is negative for one polarisation and positive for another, and that is the widest of several such stretches. But to count as hyperbolic it has to be larger in size than ε₂ in both, and no such range is 0.05 eV wide. Within that stretch it comes nearest at 4.78 eV, where ε is −1.2 + 6.5i across c and 1.1 + 5.8i along c."]}, "run_times": {"this_property": ["r²SCAN single point with independent-particle optics (8 atoms, 400 k-points, 132 bands, k·p interpolation between the k-points): 95 s on 4 vCPUs (Intel Xeon)."]}}